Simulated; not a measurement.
{"formula": "ScHfAg6", "space_group": "Pmm2", "property": "electric field gradients and quadrupole couplings", "method": {"name": "r²SCAN", "program": "dft", "known_error": "In our tests on 74 crystals, 83 quadrupole couplings of various elements lay typically 10% from the measured ones, and within 25% four times in five, though small ones can be far off."}, "notes": ["The gradients are for atoms at rest. Vzz is the tensor's principal value of largest size. A coupling is the size of eQVzz/h, for the isotope's tabulated quadrupole moment Q (Stone, IAEA, INDC(NDS)-0833, 2021). A site's number counts its element's sites in the structure's order.", "Spin–orbit coupling is left out, which can move the gradients at and beside Hf. In our tests it moved some heavy elements' by next to nothing, and Bi's in Bi₂Se₃ by over half."], "caution": "Some of these results are doubtful; see the notes after them.", "structure": {"cell": {"a": 4.844, "b": 5.94, "c": 5.006}, "sites": [["Sc", "1a", 0, 0, 0], ["Hf", "1d", 0.5, 0.5, 0.3063], ["Ag", "1b", 0, 0.5, 0.9871], ["Ag", "1c", 0.5, 0, 0.3212], ["Ag", "2g", 0, 0.2547, 0.4908], ["Ag", "2h", 0.5, 0.2486, 0.8132]], "relaxed_in": "r²SCAN", "starting_structure": "a calculated one from the Open Quantum Materials Database"}, "values": {"sites": {"Sc": {"Vzz_1e21_V_per_m2": 0.99, "asymmetry": 0.22, "Vzz_axis": "along c", "isotope": "45Sc", "quadrupole_coupling_size_MHz": 5.28, "highest_NQR_line_MHz": 1.13}, "Hf": {"Vzz_1e21_V_per_m2": 6.66, "asymmetry": 0.63, "isotope": "177Hf", "quadrupole_coupling_size_MHz": 543, "highest_NQR_line_MHz": 111}, "Ag1": {"Vzz_1e21_V_per_m2": -3.38, "asymmetry": 0.1}, "Ag2": {"Vzz_1e21_V_per_m2": 3.37, "asymmetry": 0.14}, "Ag3": {"Vzz_1e21_V_per_m2": -2.41, "asymmetry": 0.71}, "Ag4": {"Vzz_1e21_V_per_m2": 1.99, "asymmetry": 0.0}}}, "ground_state": {"method": "r²SCAN", "program": "dft", "energy_above_hull_meV_per_atom": 49, "magnetic_order": "none"}, "notes_on_the_results": {"notes": ["At Hf, Ag1, Ag2, Ag3 and Ag4, a coarser mesh of k-points may change the gradient by up to a quarter, or by 0.04 × 10²¹ V/m² where it is small."]}, "run_times": {"this_property": ["r²SCAN single point with electric field gradients, 2 runs (8 atoms): 32 s (1,296 k-points) and 47 s (2,640 k-points) on 16 vCPUs (AMD EPYC)."]}}